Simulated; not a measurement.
{"series": "Metals at charge 0 in amorphous Ge₂As₃Se₅", "what_changes": "the metal", "about": "These values are gathered from the members' own records, and the series may have further members that aren't given here. A pair of members is compared in the methods that have both. The methods disagree on it if two put it in opposite orders, each by more than any stated margin, and it's otherwise too close to tell if one is within that margin. Signs are counted likewise. A percentage is null where the mean size is within the margin. Agreement between methods doesn't show that they're right.", "quantities": [{"quantity": "the barrier to moving 10 Å from the lowest site, in eV", "methods_and_checks": ["Plane-wave PAW DFT, at Γ, as means over one to four periodic amorphous cells. The cells were quenched by a learned potential, or built by bond switching with an assumed chemistry and annealed by one, and then relaxed by DFT. r²SCAN found the structures. The other methods are single points at its lowest sites and its one or two highest tops, and may themselves prefer others. DD-PBE0 is PBE0 with 1/ε∞ of exact exchange. The guest is one added atom, and a charge is the whole cell's. The barriers missed their check, as singly charged ions' barriers in SiO₂ and As₂Se₃ were about a quarter too low, and most other films and charges are unchecked. Cells scatter by about 20%, and barriers over 2.8 eV are usually too high, as lower chains are missed."], "members": [{"member": "Li", "note": "r²SCAN's cells give 0.61 and 0.68. Some have doubts on their state or path.", "r²SCAN": 0.65, "r²SCAN+rVV10": 0.66, "PBEsol": 0.48, "DD-PBE0": 0.58}, {"member": "Be", "note": "Some have doubts on their state or path.", "r²SCAN": 1.6, "r²SCAN+rVV10": 1.57, "PBEsol": 1.44, "HSE06": 1.82, "DD-PBE0": 1.68}, {"member": "Mg", "note": "Some have doubts on their state or path.", "r²SCAN+rVV10": 1.23, "PBEsol": 0.99, "DD-PBE0": 1.16}, {"member": "Ca", "note": "Some have doubts on their state or path.", "r²SCAN": 1.23, "PBEsol": 1.09}, {"member": "Ti", "note": "Some have doubts on their state or path.", "r²SCAN": 2.52, "r²SCAN+rVV10": 2.48, "PBEsol": 1.99, "HSE06": 2.72, "DD-PBE0": 2.5}, {"member": "V", "note": "Some have doubts on their state or path.", "r²SCAN": 1.34, "PBEsol": 1.41, "HSE06": 1.39, "DD-PBE0": 1.41}, {"member": "Cr", "note": "Some have doubts on their state or path.", "r²SCAN": 1.4, "r²SCAN+rVV10": 1.41, "DD-PBE0": 1.44}, {"member": "Mn", "note": "Some have doubts on their state or path.", "r²SCAN": 1.12, "PBEsol": 1.0}, {"member": "Fe", "note": "Some have doubts on their state or path.", "r²SCAN": 1.3, "r²SCAN+rVV10": 1.3, "HSE06": 1.52, "DD-PBE0": 1.38}, {"member": "Co", "note": "Some have doubts on their state or path.", "r²SCAN+rVV10": 1.23, "PBEsol": 1.52, "HSE06": 1.05, "DD-PBE0": 1.23}, {"member": "Ni", "note": "Some have doubts on their state or path.", "PBEsol": 1.12, "HSE06": 1.41, "DD-PBE0": 1.29}, {"member": "Cu", "note": "r²SCAN's cells give 0.89 and 0.90. Some have doubts on their state or path.", "r²SCAN+rVV10": 0.88, "PBEsol": 0.93, "HSE06": 0.81, "DD-PBE0": 0.82}, {"member": "Zn", "note": "Some have doubts on their state or path.", "r²SCAN+rVV10": 1.52, "PBEsol": 1.37, "DD-PBE0": 1.54}, {"member": "Ge", "note": "Some have doubts on their state or path.", "r²SCAN": 1.97, "r²SCAN+rVV10": 1.95, "PBEsol": 1.54, "HSE06": 2.04}, {"member": "Sr", "note": "Some have doubts on their state or path.", "r²SCAN": 1.82, "PBEsol": 1.5, "HSE06": 1.8}, {"member": "Zr", "note": "Some have doubts on their state or path.", "r²SCAN": 2.56, "r²SCAN+rVV10": 2.53, "PBEsol": 2.09, "DD-PBE0": 2.53}, {"member": "Nb", "note": "Some have doubts on their state or path.", "r²SCAN+rVV10": 2.59, "PBEsol": 2.24, "HSE06": 2.62, "DD-PBE0": 2.52}, {"member": "Mo", "note": "Some have doubts on their state or path.", "r²SCAN": 2.4, "r²SCAN+rVV10": 2.39, "PBEsol": 2.17, "DD-PBE0": 2.44}, {"member": "Ru", "note": "Some have doubts on their state or path.", "HSE06": 2.53}, {"member": "Rh", "note": "Some have doubts on their state or path.", "r²SCAN": 1.61, "r²SCAN+rVV10": 1.62, "PBEsol": 1.6, "HSE06": 1.62}, {"member": "Pd", "note": "Some have doubts on their state or path.", "HSE06": 1.34, "DD-PBE0": 1.26}, {"member": "Cd", "note": "Some have doubts on their state or path.", "r²SCAN": 1.16, "r²SCAN+rVV10": 1.13, "PBEsol": 0.79, "HSE06": 1.22}, {"member": "Sn", "note": "Some have doubts on their state or path.", "r²SCAN": 1.83, "PBEsol": 1.31, "HSE06": 1.87, "DD-PBE0": 1.73}, {"member": "Ba", "note": "Some have doubts on their state or path.", "r²SCAN": 1.86, "r²SCAN+rVV10": 1.87, "PBEsol": 1.49, "HSE06": 1.86, "DD-PBE0": 1.8}, {"member": "Hf", "note": "Some have doubts on their state or path.", "PBEsol": 3.57, "HSE06": 4.45, "DD-PBE0": 4.16}, {"member": "Ta", "note": "Some have doubts on their state or path.", "r²SCAN": 3.19, "r²SCAN+rVV10": 3.12, "PBEsol": 2.42, "DD-PBE0": 3.01}, {"member": "W", "note": "Some have doubts on their state or path.", "r²SCAN": 4.39, "PBEsol": 3.79, "HSE06": 4.55, "DD-PBE0": 4.27}, {"member": "Re", "note": "Some have doubts on their state or path.", "r²SCAN": 2.83, "r²SCAN+rVV10": 2.82, "PBEsol": 2.47, "HSE06": 2.98}, {"member": "Os", "note": "Some have doubts on their state or path.", "r²SCAN": 2.37, "r²SCAN+rVV10": 2.36, "PBEsol": 2.02, "HSE06": 2.8, "DD-PBE0": 2.52}, {"member": "Ir", "note": "Some have doubts on their state or path.", "r²SCAN": 1.97, "r²SCAN+rVV10": 1.97, "HSE06": 2.0, "DD-PBE0": 1.9}, {"member": "Pt", "note": "Some have doubts on their state or path.", "r²SCAN": 1.72, "r²SCAN+rVV10": 1.72, "HSE06": 1.87, "DD-PBE0": 1.74}, {"member": "Pb", "note": "Some have doubts on their state or path.", "r²SCAN": 1.53, "r²SCAN+rVV10": 1.53, "HSE06": 1.71, "DD-PBE0": 1.53}]}]}